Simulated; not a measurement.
{"formula": "Ca3Rh2In2", "space_group": "Pbcm", "property": "electric field gradients and quadrupole couplings", "method": {"name": "r²SCAN", "program": "dft", "known_error": "In our tests on 74 crystals, 83 quadrupole couplings of various elements lay typically 10% from the measured ones, and within 25% four times in five, though small ones can be far off."}, "notes": ["The gradients are for atoms at rest. Vzz is the tensor's principal value of largest size. A coupling is the size of eQVzz/h, for the isotope's tabulated quadrupole moment Q (Stone, IAEA, INDC(NDS)-0833, 2021). A site's number counts its element's sites in the structure's order.", "Spin–orbit coupling is left out, which can move the gradients at and beside In. In our tests it moved some heavy elements' by next to nothing, and Bi's in Bi₂Se₃ by over half."], "caution": "Some of these results are doubtful; see the notes after them.", "values": {"sites": {"Ca1": {"Vzz_1e21_V_per_m2": 2.1, "asymmetry": 0.71, "isotope": "43Ca", "quadrupole_coupling_size_MHz": 2.07, "highest_NQR_line_MHz": 0.421}, "Ca2": {"Vzz_1e21_V_per_m2": 3.02, "asymmetry": 0.84, "isotope": "43Ca", "quadrupole_coupling_size_MHz": 2.98, "highest_NQR_line_MHz": 0.59}, "Rh": {"Vzz_1e21_V_per_m2": -7.64, "asymmetry": 0.75}, "In1": {"Vzz_1e21_V_per_m2": -13.4, "asymmetry": 0.36, "Vzz_axis": "at 17° to its shortest bond (to Rh)", "isotope": "115In", "quadrupole_coupling_size_MHz": 250, "highest_NQR_line_MHz": 41.3}, "In2": {"Vzz_1e21_V_per_m2": -16.3, "asymmetry": 0.99, "isotope": "115In", "quadrupole_coupling_size_MHz": 303, "highest_NQR_line_MHz": 46.3}}}, "structure": {"cell": {"a": 5.898, "b": 8.106, "c": 14.313}, "sites": [["Ca", "4d", 0.1183, 0.2401, 0.25], ["Ca", "8e", 0.3488, 0.5999, 0.0919], ["Rh", "8e", 0.1453, 0.5353, 0.5923], ["In", "4c", 0.125, 0.25, 0], ["In", "4d", 0.3679, 0.8974, 0.25]], "relaxed_in": "r²SCAN", "starting_structure": "a calculated one from the Alexandria database"}, "ground_state": {"method": "r²SCAN", "program": "dft", "energy_above_hull_meV_per_atom": 0, "magnetic_order": "none"}, "notes_on_the_results": {"notes": ["By Löwdin's projections, In1's p orbital along the axis of Vzz holds 0.79 electrons, and the two across it 0.74 each on average; In2's p orbital along the axis of Vzz holds 0.92 electrons, and the two across it 0.82 each on average. These counts move charge from anions to cations, so they compare only between sites with like neighbours, and to about 0.03 electron. In our tests an imbalance of under 0.2 electron followed the gradient poorly.", "At Ca1, Ca2 and Rh, a coarser mesh of k-points may change the gradient by up to a quarter, or by 0.04 × 10²¹ V/m² where it is small.", "Where the asymmetry is near 1, Vzz's sign and axis say little."]}, "run_times": {"this_property": ["r²SCAN single point with electric field gradients, 2 runs (28 atoms): 31 s (105 k-points) and 38 s (150 k-points) on 16 vCPUs (Intel Xeon).", "r²SCAN single point (28 atoms, 140 k-points): 47 s on 16 vCPUs (AMD EPYC).", "Together these used 31 vCPU-minutes."]}}